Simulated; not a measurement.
{"title": "The residual resistivity of RuAl (CsCl type) with S on sites of Al, 6.1 for each 100 of all its sites, which is 12% of its Al sites", "composition, at.%": {"Ru": 50.0, "Al": 43.9, "S": 6.1}, "the perfect crystal": "RuAl (CsCl type), Pm-3m (221)", "series": ["The residual resistivity of RuAl (CsCl type) with S on sites of Al", "The residual resistivity of RuAl (CsCl type) with defects, about 6 for each 100 of all the crystal's sites", "The residual resistivity of aluminides with S on sites of Al, about 6 for each 100 of all the crystal's sites"], "method": "The Kubo–Greenwood formula, summed by our own script on the levels and velocities of plane-wave PAW DFT in VASP 6.6.1, in r²SCAN, PBEsol and LDA, all on structures that PBEsol relaxed at 400 eV on 2×2×2 k-points. Each method has one self-consistent run on each cell, on 8 other inequivalent k-points, at 400 eV, with a Gaussian smearing of 0.1 eV and the PBE PAW datasets Al, S and Ru. The runs have no spin, and no moments were tried. A periodic cell conducts perfectly by itself, so each one's conductivity, as a mean over directions, was summed with an added scattering rate η of 0.1 to 0.5 eV (a Lorentzian's half width), and fitted to 1/(ρ + aη) + cη. The result is the cells' mean ρ, and the extrapolation is our own. The atoms are at rest, so it leaves out phonons, as well as grain boundaries, surfaces, spin–orbit coupling and localisation beyond the cell.", "structures found by": "Three supercells of different shapes each had 106 Ru and 106 Al sites. In each, 13 random Al atoms were replaced by S. Each cell was shaken and relaxed on the learned potential PET-MAD, and PBEsol then relaxed its atoms and its cell. The disorder is frozen in, and wasn't annealed. We didn't calculate whether the crystal would hold so much, or would hold it in this form, so a real film may instead have other defects, clusters or a second phase.", "our tests": "We compared about 680 of our results with about 3 defects for each 100 sites, in PBEsol, with the dilute limit by another method and program, which they needn't match exactly. In hosts with ample carriers, about 530 defects with no spin gave a median of 0.99 times that limit, with four fifths between 0.78 and 1.22 times, and all between 0.3 and 2.5. Another 70 weak scatterers, whose limit is under 5 µΩ·cm, gave 0.8 to 2.3 times, and 34 that were run with spin 0.2 to 1.9. In semimetals and other hosts with few carriers, 46 gave 0.1 to 3.3 times. That leaves out the cases that we call unresolved and ten whose guests lay in another place, and no larger amount was compared. The functionals share these errors, so their spread is no bound on them.", "lab check": "This method narrowly passed its lab check on crystals. r²SCAN (or PBEsol, for three with moments) was off by a factor of 1.32 on average, where our limit for passing is 1.35, against the measured residual resistivities of 21 crystals with 2 to 26% of vacancies or solutes. It gave 0.6 to 1.3 times the measured value, but 3.5 times for one nitride whose perfect crystal is unstable. It put in the right order all ten pairs that differ only in amount, and whose measured values differ by over 20%. None had interstitials or exchanged atoms, and none was of NiAl, TiN, Ru, Mo, Rh or Ir.", "results": {"r²SCAN": {"the residual resistivity, in µΩ·cm": 21.9, "the same from each cell alone, µΩ·cm": [22.9, 23.8, 18.9], "the same from η of 0.2 to 0.6 eV, µΩ·cm": 23.1, "the same for the perfect crystal, which should give zero, µΩ·cm": 0.2, "states at the Fermi level, per eV and atom": 0.59, "the perfect crystal's states there": 0.78}, "PBEsol": {"the residual resistivity, in µΩ·cm": 22.4, "the same from each cell alone, µΩ·cm": [22.1, 26.6, 18.3], "the same from η of 0.2 to 0.6 eV, µΩ·cm": 23.7, "the same for the perfect crystal, which should give zero, µΩ·cm": 0.2, "states at the Fermi level, per eV and atom": 0.64, "the perfect crystal's states there": 0.81}, "LDA": {"the residual resistivity, in µΩ·cm": 22.4, "the same from each cell alone, µΩ·cm": [22.0, 26.8, 18.4], "the same from η of 0.2 to 0.6 eV, µΩ·cm": 23.8, "the same for the perfect crystal, which should give zero, µΩ·cm": 0.2, "states at the Fermi level, per eV and atom": 0.64, "the perfect crystal's states there": 0.81}}, "the methods' range, as % of their mean": 2, "the resistivity over the number of defects for each 100 of all the sites, µΩ·cm": {"r²SCAN": 3.6, "PBEsol": 3.7, "LDA": 3.7}, "the relaxed cells, in PBEsol": {"density, g/cm³": 8.15, "the perfect crystal's density, g/cm³": 8.06, "swelling over the perfect crystal with as many sites, % by volume (unsure by 0.5 points or more)": -0.6, "the largest principal strain of any cell against the perfect crystal, at equal volumes, % (unsure by up to 2 points)": 0.5, "rms move of the atoms from their sites, Å": 0.13, "shortest and typical distance from an atom of the first element to the nearest of the second, Å": {"S–S": [3.08, 3.76], "S–Al": [2.79, 2.92], "S–Ru": [2.26, 2.33], "Al–Al": [2.76, 2.88], "Al–Ru": [2.42, 2.54], "Ru–Ru": [2.73, 2.86]}}, "the first cell": {"vectors, Å": [[0.024, -11.857, 5.951], [2.927, -5.927, -11.887], [14.882, 2.963, 3.033]], "atoms, Å": [["Al", 4.48, -10.29, -7.45], ["Al", 4.54, -16.21, -4.47], ["Al", 4.35, -13.35, -4.37], ["Al", 4.43, -13.34, -1.51], ["Al", 4.45, -10.38, -4.46], ["Al", 4.42, -10.36, -1.48], ["Al", 4.53, -10.44, 1.5], ["Al", 4.48, -10.36, 4.47], ["Al", 4.44, -7.41, -7.32], ["Al", 4.45, -7.4, -4.45], ["Al", 4.43, -7.39, -1.55], ["Al", 4.52, -7.37, 4.49], ["Al", 4.42, -4.44, -7.46], ["Al", 4.35, -4.41, -4.48], ["Al", 4.49, -4.43, -1.58], ["Al", 7.44, -10.41, -7.3], ["Al", 4.34, -13.34, 1.46], ["Al", 4.45, -1.48, -1.49], ["Al", 4.59, -1.39, 1.51], ["Al", 7.42, -16.4, -4.47], ["Al", 7.43, -13.36, -1.49], ["Al", 7.42, -10.28, -4.41], ["Al", 7.3, -10.38, -1.47], ["Al", 7.4, -10.27, 1.49], ["Al", 7.41, -10.5, 4.4], ["Al", 7.42, -7.4, -7.42], ["Al", 7.42, -7.5, -4.42], ["Al", 7.41, -7.39, -1.46], ["Al", 7.52, -7.42, 1.43], ["Al", 10.49, -13.35, -4.33], ["Al", 7.4, -4.42, -7.5], ["Al", 7.44, -4.45, -1.35], ["Al", 7.53, -4.47, 1.56], ["Al", 10.4, -10.28, -7.36], ["Al", 7.35, -1.53, -1.4], ["Al", 7.46, -1.48, 1.51], ["Al", 10.37, -7.41, -7.39], ["Al", 7.51, -10.4, 7.4], ["Al", 10.33, -13.48, -1.43], ["Al", 10.39, -10.38, -4.51], ["Al", 10.31, -10.42, 1.61], ["Al", 10.39, -7.4, -4.41], ["Al", 10.4, -7.32, -1.45], ["Al", 10.41, -7.45, 1.55], ["Al", 10.52, -7.34, 4.51], ["Al", 13.35, -13.34, -4.39], ["Al", 10.35, -4.43, -7.37], ["Al", 10.48, -4.43, -4.39], ["Al", 10.43, -4.55, -1.43], ["Al", 10.43, -4.44, 1.54], ["Al", 10.43, -4.45, 4.52], ["Al", 10.45, -1.48, -4.49], ["Al", 10.43, -1.46, 1.62], ["Al", 13.37, -7.41, -7.37], ["Al", 10.44, 1.47, 1.64], ["Al", 13.26, -13.33, -1.43], ["Al", 13.35, -10.39, -4.39], ["Al", 13.47, -10.38, -1.44], ["Al", 13.3, -10.42, 1.55], ["Al", 13.49, -10.39, 4.55], ["Al", 13.35, -7.43, -4.4], ["Al", 13.35, -7.43, -1.42], ["Al", 13.36, -7.45, 1.56], ["Al", 13.3, -7.41, 4.5], ["Al", 13.47, -7.36, 7.4], ["Al", 13.37, -4.45, -7.37], ["Al", 13.36, -4.44, -4.41], ["Al", 13.36, -4.44, -1.42], ["Al", 13.4, -4.45, 1.55], ["Al", 13.43, -4.47, 4.53], ["Al", 16.27, -10.37, -4.41], ["Al", 13.32, -1.45, -4.41], ["Al", 13.47, -1.46, -1.41], ["Al", 13.42, -1.46, 1.57], ["Al", 13.44, -1.47, 4.53], ["Al", 13.44, 1.52, 1.59], ["Al", 16.26, -4.52, -7.35], ["Al", 16.36, -10.28, -1.44], ["Al", 16.34, -10.38, 1.52], ["Al", 1.48, -13.43, 1.48], ["Al", 16.36, -7.42, -4.41], ["Al", 16.33, -7.42, -1.42], ["Al", 1.46, -10.37, -1.59], ["Al", 1.56, -10.44, 4.58], ["Al", 16.35, -4.44, -4.41], ["Al", 16.34, -4.44, -1.43], ["Al", 1.49, -7.42, -1.48], ["Al", 1.46, -7.3, 1.39], ["Al", 16.32, -1.5, -4.32], ["Al", 1.45, -4.44, -4.47], ["Al", 1.5, -4.43, -1.47], ["Al", 1.45, -4.54, 1.48], ["Al", 1.49, -1.43, -1.59], ["S", 4.42, -7.57, 1.47], ["S", 4.45, -4.28, 1.43], ["S", 7.35, -13.39, -4.38], ["S", 7.55, -7.39, 4.46], ["S", 7.39, -4.63, -4.46], ["S", 7.33, -13.17, 1.4], ["S", 10.41, -10.34, -1.48], ["S", 10.67, -10.32, 4.77], ["S", 10.43, -1.7, -1.41], ["S", 16.21, -13.36, -1.4], ["S", 1.37, -10.49, 1.4], ["S", 4.34, -13.29, -7.37], ["S", 4.47, -7.44, -10.25], ["Ru", 0.16, -6.03, 3.06], ["Ru", 17.71, -14.63, -2.78], ["Ru", 3.09, -14.7, -6.08], ["Ru", 2.82, -14.97, -3.12], ["Ru", 2.99, -11.86, -5.99], ["Ru", 2.97, -11.86, -2.95], ["Ru", 2.88, -11.75, 0.04], ["Ru", 2.9, -11.71, 2.92], ["Ru", 3.0, -8.88, -8.93], ["Ru", 2.94, -8.9, -5.93], ["Ru", 2.95, -8.89, -2.97], ["Ru", 2.99, -8.87, 0.2], ["Ru", 2.92, -8.65, 3.13], ["Ru", 3.04, -6.03, -9.03], ["Ru", 2.95, -5.93, -5.96], ["Ru", 2.95, -5.91, -2.98], ["Ru", 3.01, -5.92, -0.03], ["Ru", 3.3, -5.85, 2.77], ["Ru", 2.92, -2.95, -6.01], ["Ru", 2.99, -2.93, -2.96], ["Ru", 3.08, -3.04, 0.07], ["Ru", 2.86, -0.14, 0.1], ["Ru", 6.09, -14.73, -5.84], ["Ru", 5.96, -14.8, -2.99], ["Ru", 5.82, -11.94, -6.07], ["Ru", 6.04, -11.94, -3.09], ["Ru", 5.95, -11.91, 0.03], ["Ru", 5.93, -11.95, 2.92], ["Ru", 5.89, -8.86, -9.03], ["Ru", 5.93, -8.89, -5.95], ["Ru", 5.92, -8.89, -2.94], ["Ru", 5.88, -8.81, 0.04], ["Ru", 5.85, -8.8, 2.9], ["Ru", 6.17, -8.8, 5.81], ["Ru", 5.88, -5.98, -8.91], ["Ru", 6.0, -5.84, -5.86], ["Ru", 5.98, -5.86, -2.98], ["Ru", 5.77, -5.93, 0.29], ["Ru", 6.15, -6.02, 3.2], ["Ru", 5.89, -2.94, -5.96], ["Ru", 6.18, -2.98, -3.17], ["Ru", 5.94, -3.04, 0.05], ["Ru", 5.87, -3.1, 2.92], ["Ru", 5.96, 0.0, -0.02], ["Ru", 8.82, -14.73, -3.11], ["Ru", 8.76, -11.98, -5.69], ["Ru", 9.03, -11.74, -2.79], ["Ru", 8.83, -11.93, 0.06], ["Ru", 8.75, -12.01, 2.85], ["Ru", 8.9, -8.87, -5.92], ["Ru", 8.95, -8.9, -2.88], ["Ru", 8.98, -9.01, -0.07], ["Ru", 8.79, -8.82, 3.08], ["Ru", 9.07, -9.03, 5.86], ["Ru", 8.93, -5.9, -8.89], ["Ru", 8.86, -5.84, -5.86], ["Ru", 8.83, -5.82, -3.0], ["Ru", 8.91, -5.94, 0.04], ["Ru", 8.94, -5.97, 3.05], ["Ru", 8.69, -2.97, -5.65], ["Ru", 9.04, -2.89, -2.8], ["Ru", 8.97, -2.92, 0.03], ["Ru", 8.94, -2.96, 3.02], ["Ru", 9.12, -0.06, -0.22], ["Ru", 11.86, -14.85, -2.93], ["Ru", 11.75, -11.99, -5.98], ["Ru", 11.87, -11.82, -2.9], ["Ru", 11.73, -11.76, -0.06], ["Ru", 11.65, -11.9, 3.24], ["Ru", 11.89, -8.91, -5.87], ["Ru", 11.79, -8.98, -2.83], ["Ru", 11.83, -8.94, 0.05], ["Ru", 11.78, -9.03, 3.12], ["Ru", 11.93, -8.92, 6.03], ["Ru", 11.85, -5.93, -8.88], ["Ru", 11.86, -5.93, -5.91], ["Ru", 11.9, -5.95, -2.93], ["Ru", 11.9, -5.93, 0.08], ["Ru", 11.93, -5.93, 3.01], ["Ru", 11.92, -5.93, 6.03], ["Ru", 11.87, -2.96, -5.89], ["Ru", 11.87, -2.89, -2.87], ["Ru", 11.84, -2.86, 0.0], ["Ru", 11.93, -2.97, 3.03], ["Ru", 11.93, 0.05, 0.09], ["Ru", 11.95, 0.0, 3.04], ["Ru", 14.89, -14.76, -2.88], ["Ru", 14.98, -11.94, -2.84], ["Ru", 14.86, -11.9, 0.03], ["Ru", 14.82, -11.84, 3.01], ["Ru", 14.87, -8.89, -5.89], ["Ru", 14.84, -8.88, -2.92], ["Ru", 14.83, -8.91, 0.09], ["Ru", 14.89, -8.86, 3.07], ["Ru", 14.93, -8.82, 5.96], ["Ru", 14.85, -5.93, -5.85], ["Ru", 14.85, -5.93, -2.91], ["Ru", 14.85, -5.92, 0.06], ["Ru", 14.95, -6.0, 3.07], ["Ru", 15.08, -6.0, 5.92], ["Ru", 14.93, -2.88, -5.96], ["Ru", 14.83, -2.98, -2.94], ["Ru", 14.86, -2.97, 0.07], ["Ru", 14.87, -2.94, 3.03], ["Ru", 14.89, 0.01, 0.12], ["Ru", 15.07, 0.19, 3.15]]}, "run_times": ["relaxations with the learned potential PET-MAD, and not DFT, 4 runs (212 atoms): 30 to 37 s each on 4 vCPUs (AMD EPYC).", "PBEsol relaxation, in VASP, 6 runs (212 atoms): 563 to 3,987 s each on 32 vCPUs (AMD EPYC, Intel Xeon).", "r²SCAN single point with optical matrix elements, in VASP, 6 runs (212 atoms): 1,900 to 3,798 s each on 32 vCPUs (AMD EPYC, Intel Xeon).", "PBEsol single point with optical matrix elements, in VASP, 6 runs (212 atoms): 965 to 2,426 s each on 32 vCPUs (AMD EPYC, Intel Xeon).", "LDA single point with optical matrix elements, in VASP, 6 runs (212 atoms): 1,950 to 2,523 s each on 32 vCPUs (AMD EPYC)."]}